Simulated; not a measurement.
{"formula": "Ca4N2Te", "space_group": "Cmcm", "property": "dielectric response", "method": {"name": "r²SCAN perturbation theory, at 0 K", "program": "dft", "known_error": "In our tests against measurements, in r²SCAN, electronic permittivities of main-group and closed-shell compounds were typically 4% too high (65 crystals)."}, "notes": ["In our tests on crystals that have gaps under 1.5 eV and no Pb or Bi, the electronic permittivity was up to 40% off.", "The indices and the reflectance, at normal incidence, hold well below the gap and above the vibrations, and the polarisability is by Clausius and Mossotti's relation. A single permittivity is a mean over directions, and the single index and the reflectance follow from the mean electronic permittivity. The principal indices are listed lowest first, and the birefringence is their spread.", "Tensors have x along a and y in the plane of a and b, and a Born tensor is that of the atom at its site's listed position, with a row for each direction of the field. An element's sites are numbered in the structure's order.", "The listed frequencies are harmonic, at Γ and transverse, with each degenerate set given once, and a negative one is imaginary. Stability away from Γ wasn't calculated.", "The values leave out spin–orbit coupling."], "caution": "Some of these results are doubtful; see the notes after them.", "structure": {"cell": {"a": 3.84, "b": 12.385, "c": 12.521}, "sites": [["Ca", "4a", 0, 0, 0], ["Ca", "4c", 0, 0.4212, 0.25], ["Ca", "8f", 0, 0.2596, 0.5946], ["N", "8f", 0, 0.3607, 0.0674], ["Te", "4c", 0, 0.1109, 0.25]], "relaxed_in": "r²SCAN", "starting_structure": "a calculated one from the Alexandria database"}, "values": {"static_permittivity": null, "electronic_permittivity": 6.51, "ionic_permittivity": null, "refractive_index": 2.55, "principal_refractive_indices": [2.535, 2.559, 2.562], "birefringence": 0.027, "reflectance_below_the_gap": 0.191, "electronic_polarisability_Å3_per_formula_unit": 23.0, "static_permittivity_tensor": null, "electronic_permittivity_tensor": [[6.56, 0, 0], [0, 6.55, 0], [0, 0, 6.43]], "born_charges_e": [{"site": "Ca1", "mean": 2.35, "tensor": [[2.33, 0, 0], [0, 2.46, 0], [0, -0.05, 2.24]]}, {"site": "Ca2", "mean": 2.33, "tensor": [[2.08, 0, 0], [0, 2.6, 0], [0, 0, 2.3]]}, {"site": "Ca3", "mean": 2.02, "tensor": [[2.28, 0, 0], [0, 1.85, 0.17], [0, 0.08, 1.93]]}, {"site": "N", "mean": -3.32, "tensor": [[-3.44, 0, 0], [0, -3.27, -0.11], [0, -0.23, -3.24]]}, {"site": "Te", "mean": -2.07, "tensor": [[-2.08, 0, 0], [0, -2.22, 0], [0, 0, -1.92]]}], "infrared_active_frequencies_cm-1": [-58, 84, 122, 122, 123, 148, 167, 170, 178, 193, 210, 234, 245, 257, 323, 326, 387, 504], "permittivity_that_each_adds": null, "other_optical_frequencies_cm-1": [-56, 74, 81, 89, 91, 175, 175, 178, 190, 195, 198, 223, 247, 248, 248, 277, 288, 349, 357, 418, 440], "highest_polar_longitudinal_frequency_cm-1": 514}, "ground_state": {"method": "r²SCAN", "program": "dft", "energy_above_hull_meV_per_atom": 103, "magnetic_order": "none"}, "notes_on_the_results": {"notes": ["The least direct gap is only 1.21 eV in r²SCAN, whose gaps are usually too narrow, so the electronic permittivity and the figures that grow with it may be too large. In our tests r²SCAN's ε∞ was 7% above measurement in GaAs, but 29% in Cu₂O, whose band edge has d states.", "The static permittivity is too unsure to count as a result. A vibration at Γ is imaginary, at 58i cm⁻¹, so in r²SCAN the crystal would distort, unless zero-point motion or heat holds it. The ions' response holds only at a minimum. Moving the atoms along the vibration at 58i cm⁻¹ would lower the space group to Ama2. From the electrons and the real vibrations alone, the static permittivity would be 16.9 along a, 19.9 along b and 14.2 along c, with a mean of 17.0. That leaves out a polar vibration that came out imaginary or at zero, so a real crystal's value may be far higher for a field along that vibration's dipole.", "The lowest optical vibration's kinetic energy is 85% Ca and 14% N, and the highest one's 86% N and 14% Ca.", "By site, the lowest vibration's kinetic energy is 77% Ca1 and 14% N.", "The structure's symmetry forbids piezoelectricity.", "The remaining notes are on the crystal's structure and ground state.", "Without spin–orbit coupling, a narrow gap in r²SCAN of a compound of Sb, Te, Hg or Tl can be too wide as well as too narrow."]}, "run_times": {"this_property": ["r²SCAN DFPT Γ-point phonons, permittivity and Born charges with their ground state (14 atoms, 80 k-points, further k-points of its own for the field's response): 2.8 min on 16 vCPUs (Intel Xeon)."]}}